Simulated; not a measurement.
{"formula": "CdInSbTe", "space_group": "R3m", "property": "point defect", "of": {"defect": "Sb on Te's site"}, "method": {"name": "DD-RSH-CAM supercell at one k-point, with the atoms held where r²SCAN+rVV10 left them after a search in PBEsol, and corrected for its size", "program": "VASP 6.6.1, with our DFT code for the band gap and the permittivities, and pydefect 0.10.1 for the correction", "known_error": "This sort of defect wasn't checked systematically, but donors' levels deeper than 0.1 eV were 0.4 eV from measured ones on average, and anion vacancies' 0.2 eV."}, "notes": ["Charges from +1 to −1 were calculated, in a supercell of 48 atoms whose images lie 12.2 Å apart. There, at one mean-value k-point, away from Γ, VASP relaxed ten defect structures with PBEsol, and then, with r²SCAN+rVV10, the best at each charge that the defect held. A relaxation stops, often at its first step in the second functional, once it is predicted to gain under 4 meV more in the first or 8 meV in the second, and that gain is counted. One that runs out of steps may have up to 50 meV left. The size correction (after Kumagai and Oba) uses a static permittivity of 13.3 to 13.8 by axis. Across a direct gap of only 0.54 eV that permittivity may be too large, and so the correction too small.", "Only the nearest neighbours are listed, so longer bonds may be left out.", "A shallow level's depth isn't the hybrid's own, since the model takes its mass and permittivity from the study in r²SCAN.", "The remaining notes are on the crystal's structure and ground state.", "The ground state's two gaps alone don't show whether spin–orbit coupling has inverted the bands.", "Without spin–orbit coupling, a narrow gap in r²SCAN+rVV10 of a compound of Sb, Te, Hg or Tl can be too wide as well as too narrow.", "With spin–orbit coupling a gap in r²SCAN+rVV10 is usually too narrow, unless the bands are inverted, so it needn't be nearer the real one than the gap without."], "caution": "Some of these results are doubtful; see the notes after them.", "structure": {"cell": {"a": 4.605, "c": 22.666}, "sites": [["Cd", "3a", 0, 0, 0], ["In", "3a", 0, 0, 0.4961], ["Sb", "3a", 0, 0, 0.123], ["Te", "3a", 0, 0, 0.6217]], "relaxed_in": "r²SCAN+rVV10", "starting_structure": "a calculated one, made by putting other elements into a structure from the Materials Project or the Crystallography Open Database and relaxing it with the learned potential PET-OMat"}, "values": {"host_band_gap_eV": 0.98, "stable_charges": [0, -1], "transition_levels": [{"charges": "0/-1", "above_valence_band_eV": 0.03, "below_conduction_band_eV": 0.95, "kind": "shallow acceptor"}]}, "ground_state": {"method": "r²SCAN+rVV10", "program": "our DFT code", "energy_above_hull_meV_per_atom": 17, "magnetic_order": "none"}, "notes_on_the_results": {"notes": ["VASP then ran DD-RSH-CAM on two of the defect's structures and on the perfect cell, with the atoms held. Those are the states that were stable in r²SCAN or might become so, and the hybrid hasn't tested any other charge. The valence-band top is the perfect cell's highest level, moved by r²SCAN's step from its k-point to the true top, and the gap of 1.0 eV is DD-RSH-CAM's by our DFT code. These values leave out spin–orbit coupling, which narrows the ground state's gap by 0.23 eV. DD-RSH-CAM's share of exact exchange falls from 100% at short range to 9% at long range, which is the inverse of the crystal's electronic permittivity, and is half way between at 0.4 Å.", "As the Fermi level rises through the gap, the defect's charge goes from 0 to −1. (0/−1) is shallow: no deeper state of its hole was found, and a hydrogen-like model with a calculated band mass of 0.44 free-electron masses binds it by roughly 0.032 eV. No positive state was found to be stable in the gap.", "Counting from the valence-band top, the study from r²SCAN+rVV10's energies, in HSE06's gap of 0.8 eV, has (0/−1) shallow, about 0.032 eV from the valence-band top by a hydrogen-like model.", "At a charge of −1, it has 3 Cd at 2.75 Å and 1 In at 2.76 Å, where Te had 3 Cd at 2.85 Å and 1 In at 2.85 Å.", "In DD-RSH-CAM some of the charge is in a band at a charge of 0, so that state is left out.", "These further numbers aren't settled. A state at a charge of 0 isn't counted, since some of the charge is in a band. If it is counted, then by DD-RSH-CAM's own states, at 0 and −1, (0/−1) lies 0.20 eV above the valence-band top. The energy of so spread a hole depends on the cell. At its one k-point, the perfect crystal's highest filled level lies 0.18 eV below the valence-band top, and the hole gains up to 0.14 eV by exchange with itself."]}, "run_times": {"this_property": ["Our DFT code, r²SCAN DFPT permittivity and Born charges with their ground state (4 atoms, 256 k-points, further k-points of its own for the field's response): 3.6 min on 4 vCPUs (Intel Xeon Platinum 8259CL).", "Our DFT code, RPA@r²SCAN dielectric matrix at one q-point with its ground state (4 atoms, 4 k-points, 1,245 empty bands, 150 eV screening cutoff): 9 s on 16 vCPUs (AMD EPYC).", "Our DFT code, DD-RSH-CAM single point (4 atoms, 108 k-points): 19 s on 16 vCPUs (AMD EPYC).", "Our DFT code, r²SCAN single point, 2 runs (4 atoms): 4 s (64 k-points) and 8 s (256 k-points) on 4 vCPUs (Intel Xeon 6975P-C).", "Our DFT code, r²SCAN single point with band energies, 3 runs (4 atoms, 196 k-points): from 5 s (bands at 3 k-points) to 24 s (bands at 98 k-points) on 4 vCPUs, summing to 34 s.", "Our DFT code, HSE06 single point (4 atoms, 108 k-points): 27 s on 16 vCPUs (AMD EPYC).", "Our DFT code, r²SCAN DFPT Γ-point phonons, permittivity and Born charges with their ground state (4 atoms, 256 k-points, further k-points of its own for the field's response): 2.1 min on 4 vCPUs (Intel Xeon 6975P-C).", "pydefect, finite-size charge corrections, 10 runs: 2 to 3 s each on 4 vCPUs (AMD EPYC), summing to 23 s.", "Its runs, timed or not, include those on the perfect crystal, and the semilocal search for the defect's structures."]}}